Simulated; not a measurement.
{"formula": "La6GeSb2Te3", "space_group": "C2/m", "property": "electric field gradients and quadrupole couplings", "method": {"name": "r²SCAN+rVV10", "program": "dft", "known_error": "In our tests on 74 crystals, 83 quadrupole couplings of various elements lay typically 10% from the measured ones, and within 25% four times in five, though small ones can be far off."}, "notes": ["The gradients are for atoms at rest. Vzz is the tensor's principal value of largest size. A coupling is the size of eQVzz/h, for the isotope's tabulated quadrupole moment Q (Stone, IAEA, INDC(NDS)-0833, 2021). A site's number counts its element's sites in the structure's order.", "Spin–orbit coupling is left out, which can move the gradients at and beside Sb and Te. In our tests it moved some heavy elements' by next to nothing, and Bi's in Bi₂Se₃ by over half."], "caution": "Some of these results are doubtful; see the notes after them.", "values": {"sites": {"La1": {"Vzz_1e21_V_per_m2": -1.3, "asymmetry": 0.4, "isotope": "139La", "quadrupole_coupling_size_MHz": 6.49, "highest_NQR_line_MHz": 1.37}, "La2": {"Vzz_1e21_V_per_m2": null}, "La3": {"Vzz_1e21_V_per_m2": 1.29, "asymmetry": 0.63, "isotope": "139La", "quadrupole_coupling_size_MHz": 6.42, "highest_NQR_line_MHz": 1.32}, "Ge": {"Vzz_1e21_V_per_m2": 1.0, "asymmetry": 0.25, "isotope": "73Ge", "quadrupole_coupling_size_MHz": 4.74, "highest_NQR_line_MHz": 0.786}, "Sb": {"Vzz_1e21_V_per_m2": 1.77, "asymmetry": 0.17, "Vzz_axis": "at 55° to its shortest bond (to La)", "isotope": "121Sb", "quadrupole_coupling_size_MHz": 23.3, "highest_NQR_line_MHz": 6.95}, "Te1": {"Vzz_1e21_V_per_m2": -2.63, "asymmetry": 0.15}, "Te2": {"Vzz_1e21_V_per_m2": -1.56, "asymmetry": 0.65}}}, "structure": {"cell": {"a": 19.929, "b": 4.557, "c": 9.164, "beta": 103.42}, "sites": [["La", "4i", 0.1579, 0, 0.0833], ["La", "4i", 0.1678, 0, 0.579], ["La", "4i", 0.4995, 0, 0.7703], ["Ge", "2a", 0, 0, 0], ["Sb", "4i", 0.3336, 0, 0.6663], ["Te", "2c", 0, 0, 0.5], ["Te", "4i", 0.3307, 0, 0.1657]], "relaxed_in": "r²SCAN+rVV10", "starting_structure": "a calculated one from the Alexandria database"}, "ground_state": {"method": "r²SCAN+rVV10", "program": "dft", "energy_above_hull_meV_per_atom": 6, "magnetic_order": "none"}, "notes_on_the_results": {"notes": ["In 10²¹ V/m², Vzz comes out as −0.14 (asymmetry 0.92) at La2. That isn't given as a value, since it changes much with the k-points.", "By Löwdin's projections, Sb's p orbital along the axis of Vzz holds 1.31 electrons, and the two across it 1.29 each on average. These counts move charge from anions to cations, so they compare only between sites with like neighbours, and to about 0.03 electron. In our tests an imbalance of under 0.2 electron followed the gradient poorly.", "At La1, La3, Ge, Te1 and Te2, a coarser mesh of k-points may change the gradient by up to a quarter, or by 0.04 × 10²¹ V/m² where it is small.", "Where the asymmetry is near 1, Vzz's sign and axis say little."]}, "run_times": {"this_property": ["r²SCAN+rVV10 single point with electric field gradients, 2 runs (12 atoms): 25 s (240 k-points) and 37 s (525 k-points) on 16 vCPUs (AMD EPYC).", "r²SCAN+rVV10 single point (12 atoms, 240 k-points): 31 s on 16 vCPUs (AMD EPYC).", "Together these used 25 vCPU-minutes."]}}